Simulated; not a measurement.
{"formula": "CsKMnF4", "space_group": "I4mm", "property": "effective masses", "method": {"name": "r²SCAN+U without spin–orbit coupling or phonons, as the bare bands' conductivity masses, averaged over each edge's carriers at 300 K", "program": "The DFT code and BoltzTraP2 26.3.1"}, "notes": ["A carrier's mass is the harmonic mean over directions.", "The distance to the next band is the least at one k-point, among the states within 0.1 eV of the edge.", "The moments are held in their order, which a real crystal may have lost at 300 K. Another order, even of nearly the same energy, can halve or double a heavy mass.", "Values are capped at 50 mₑ. A heavier mass is only rough, and the interpolation's noise can make it far too light.", "These masses can depend strongly on the U, and with the same U two codes differed by a quarter in one of our tests. Real carriers in such a crystal may hop as small polarons, which are left out.", "The remaining notes are on the crystal's structure and ground state.", "In our tests on five chlorides and bromides, the gap in r²SCAN with a U was up to 1.5 eV too narrow. We have tested no fluoride, whose gap may be several eV too narrow.", "r²SCAN+U can choose the wrong magnetic order, or give one to a crystal that really has none."], "caution": "Some of these results are doubtful; see the notes after them.", "structure": {"cell": {"a": 4.262, "c": 14.153}, "sites": [["Cs", "2a", 0, 0, 0], ["K", "2a", 0, 0, 0.288], ["Mn", "2a", 0, 0, 0.6528], ["F", "2a", 0, 0, 0.5027], ["F", "2a", 0, 0, 0.8], ["F", "4b", 0, 0.5, 0.1593]], "relaxed_in": "r²SCAN+U (U = 1.7 eV on Mn)", "starting_structure": "a calculated one from the Alexandria database"}, "values": {"electron_mass_mₑ": 0.51, "electron_density_of_states_mass_mₑ": 0.5, "effective_density_of_conduction_states_at_300_K_per_cm3": 8.9e+18, "distance_to_the_next_conduction_band_of_its_spin_eV": 1.44, "hole_mass_mₑ": 42, "hole_masses_by_direction_mₑ": {"in the ab plane": 29, "along c": "over 50"}, "hole_density_of_states_mass_mₑ": 26, "effective_density_of_valence_states_at_300_K_per_cm3": 3.4e+21, "distance_to_the_next_valence_band_of_its_spin_eV": 0.31}, "ground_state": {"method": "r²SCAN+U", "program": "dft", "energy_above_hull_meV_per_atom": 17, "magnetic_order": "antiferromagnetic"}, "notes_on_the_results": {"notes": ["Holes: 28.9 mₑ in the ab plane and 680 along c, with a harmonic mean of 42.5. Their density-of-states mass, with all bands and valleys, is 26.4 mₑ. At the edge's own wavevector, the next band of its spin lies 0.34 eV lower. Among the states within 0.1 eV of the edge, that vertical distance falls to about 0.31 eV.", "The magnetic cell is twice as large as the crystal's primitive cell. That folds the bands, so the next band can be the same one, brought from another wavevector."], "on_the_method": {"known_error": "We have no test on magnets or on bands as narrow as its holes', whose masses depend strongly on the functional and the U, and whose real carriers often hop as small polarons."}}, "run_times": {"this_property": ["r²SCAN+U single point with band energies, 6 runs (14 atoms, 144 k-points, spin-polarised): from 14 s (bands at 1 k-point) to 91 s (bands at 320 k-points) on 16 vCPUs (Intel Xeon), summing to 4.7 min.", "BoltzTraP2, band interpolation and Boltzmann transport (14 atoms, 6 bands, 212 irreducible k-points): 3 s on 4 vCPUs (AMD EPYC).", "Together these used 76 vCPU-minutes."]}}